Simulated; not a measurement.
{"formula": "TlPu2Br6", "space_group": "P-31m", "property": "magnetic ordering temperature, exchange couplings and magnons", "method": {"name": "r²SCAN+U (U = 1 eV on Pu) fit to collinear orders' energies, with a classical Monte Carlo", "program": "The DFT code and UppASD 6.0.2", "known_error": "Our tests had too few crystals with such spins to give its error."}, "notes": ["These values belong to the calculated collinear order, which may well not be the real one, and another order would have others.", "The couplings are from the energies of collinear orders, with the relaxed crystal held. 12 runs were made, in cells of up to 18 atoms. The k-meshes have 30 to 64 points. The order's distortion, which is averaged out of the structure, is left out of these runs too. It lowers the calculated order, so the model can understate that order's stability and its ordering temperature.", "The Curie–Weiss temperature is much rougher than an ordering temperature, and can have the wrong sign where couplings compete.", "With the same couplings, quantum spins S would have mean-field and Curie–Weiss temperatures (S + 1)/S times as large as these classical ones.", "With a U the couplings and magnons may still be too strong. Classical spins order too low, which can hide that in the temperature.", "The remaining notes are on the crystal's structure and ground state.", "An order of f orbitals can distort a crystal far more here than it really does.", "r²SCAN+U can choose the wrong magnetic order, or give one to a crystal that really has none."], "caution": "Some of these results are doubtful; see the notes after them.", "structure": {"cell": {"a": 7.647, "c": 7.027}, "sites": [["Tl", "1a", 0, 0, 0], ["Pu", "2d", "1/3", "2/3", 0.5], ["Br", "6k", 0.366, 0, 0.2608]], "relaxed_in": "r²SCAN+U (U = 1 eV on Pu)", "starting_structure": "a calculated one from the Alexandria database"}, "values": {"curie_temperature_K": null}, "ground_state": {"method": "r²SCAN+U", "program": "dft", "energy_above_hull_meV_per_atom": 11, "magnetic_order": "ferromagnetic", "kind_of_order_is_decided_in_this_method": false}, "notes_on_the_results": {"notes": ["Because of the f moments of Pu, none of the figures below is given as a value.", "They are fitted to E = −Σ J e·e over pairs of unit vectors, so a positive J favours parallel spins. There are 5 couplings, out to 8.8 Å, which take in those of longer bonds. Of the couplings, 2 are too small to tell from none, and taken as none. The fit misses the energies by 0.20 meV per spin, where those energies span 62 meV per spin. The spins are Pu 5.5 μB, by the orders' net moments. Spin–orbit coupling is left out, and the functional describes the f moments of Pu badly, so what follows may be far from the truth.", "The chief couplings in meV, each with the first atom's number of such neighbours: Pu–Pu +2.0 (3 at 4.42 Å), −0.23 (6 at 7.65 Å), +18.6 (3 at 8.83 Å).", "All of one atom's couplings add up to: Pu +60.6 meV.", "In the model this order is stable against every small turn, so no spiral, canting or other order lies lower.", "In a classical Monte Carlo (UppASD) it orders at 132 K, against 234 K in mean field. In one direction its order has next to no stiffness, since its layers or chains are hardly coupled or since couplings cancel, and a lone layer or chain of such spins never quite orders. So the Monte Carlo's figure is only an estimate: the temperature at which the order spreads across the finite sample that was simulated, or across one of its layers. Whether and where the real crystal orders would depend on its anisotropy and on quantum fluctuations, which are left out. The Curie–Weiss temperature is +234 K for these classical spins.", "Magnons, by UppASD's linear spin-wave theory without anisotropy: their band is 45 meV wide, and the long waves depend too much on distant couplings to be settled.", "The remaining notes are on the crystal's structure and ground state.", "The ground state's moments on plutonium are the spins alone, without the orbital moments that spin–orbit coupling brings. The real moments on plutonium, and their order, may be quite different, or they may vanish.", "The magnetic order is undecided, since the lowest states are too close to rank with confidence.", "An order of the f orbitals strains the crystal by up to 1.6% and shifts atoms by up to 0.05 Å, which is averaged out in the structure that is given."]}, "run_times": {"this_property": ["r²SCAN+U single point, 5 runs (spin-polarised): from 4.2 min (9 atoms, 4×4×4 k-mesh) to 12 min (18 atoms, 32 k-points) on 4 vCPUs (Intel Xeon), summing to 41 min.", "r²SCAN+U single point, 7 runs (18 atoms, spin-polarised): from 59 s (30 k-points) to 2.6 min (36 k-points) on 16 vCPUs, summing to 13 min.", "UppASD, classical Heisenberg Monte Carlo temperature scan with the model's ground state and spin waves (2 spins and 12 couplings per cell, supercells of some thousands of spins): 27 s on 16 vCPUs (AMD EPYC).", "Together these used 6.2 vCPU-hours."]}}